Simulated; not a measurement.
{"formula": "KInS2", "space_group": "C2/c", "property": "relaxed structure and ground state", "method": {"name": "BEEF-vdW", "program": "VASP 6.6.1", "in_general": "The crystal is relaxed with density functional theory in VASP, a plane-wave PAW code, using BEEF-vdW, a nonlocal van der Waals functional that was trained on molecules, solids and surfaces, with spin. DFT starts from a learned potential's guess (PET-MAD or PET-OMat) where that lies near the starting structure, and from the starting structure too where the guess goes far. A few collinear magnetic orders are tried wherever a moment survives, and the relaxation keeps the starting symmetry unless such an order lowers it. All this is at 0 K, for perfectly ordered crystals, without zero-point energy, spin–orbit coupling or a Hubbard U. VASP gives the energies, forces and stresses, and our own optimiser moves the atoms and the cell, with the stress corrected for the finite cutoff."}, "structure": {"cell": {"a": 11.237, "b": 11.238, "c": 15.327, "beta": 100.69}, "sites": [["K", "8f", 0.0343, 0.188, 0.3833], ["K", "8f", 0.2168, 0.4388, 0.1188], ["In", "8f", 0.1002, 0.1885, 0.6553], ["In", "8f", 0.1478, 0.4363, 0.8451], ["S", "4e", 0, 0.4292, 0.25], ["S", "4e", 0, 0.9462, 0.25], ["S", "8f", 0.0487, 0.313, 0.9464], ["S", "8f", 0.2014, 0.063, 0.5558], ["S", "8f", 0.2413, 0.1879, 0.2493]], "relaxed_in": "BEEF-vdW", "starting_structure": "a measured one from the Crystallography Open Database", "before_relaxation": {"space_group": "C2/c", "cell": {"a": 11.003, "b": 10.995, "c": 15.021, "beta": 100.6}, "sites": [["K", "8f", 0.0342, 0.1874, 0.384], ["K", "8f", 0.2168, 0.4382, 0.1165], ["In", "8f", 0.1004, 0.1885, 0.6552], ["In", "8f", 0.1478, 0.4361, 0.8448], ["S", "4e", 0, 0.4284, 0.25], ["S", "4e", 0, 0.9487, 0.25], ["S", "8f", 0.0485, 0.3129, 0.9464], ["S", "8f", 0.2017, 0.0643, 0.5557], ["S", "8f", 0.2403, 0.1879, 0.2494]]}}, "values": {"volume_Å3_per_atom": 29.72, "density_g_per_cm3": 3.05, "formation_energy_eV_per_atom": -0.998, "band_gap_eV": 2.11, "least_direct_gap_eV": 2.11, "magnetic_order": "none"}, "measured": ["Measured at an unlisted temperature: a = 11.003 Å, b = 10.995 Å, c = 15.021 Å and β = 100.60° (Eisenmann and Hofmann, Zeitschrift für Kristallographie 195, 318, 1991; COD 8104474). The relaxed volume is 6.5% larger. In the measured cell, the relaxed fractional coordinates put every atom within 0.04 Å of its measured place."], "notes_on_the_results": {"notes": ["Relaxed KInS₂: space group C2/c, 32 atoms in the primitive cell, 29.72 Å³ per atom, 3.05 g/cm³", "Neighbours: K1 has 6 S at 3.25 to 3.38 Å [distorted KS₆ trigonal prism]. K2 has 6 S at 3.27 to 3.44 Å [distorted KS₆ trigonal prism; 2 more S at 4.07 to 4.11 Å]. In1 and In2 have 4 S at 2.49 to 2.50 Å [InS₄ tetrahedron, angles 105 to 112°]. S1, S2 and S5 have 2 In at 2.50 Å (106° apart) and 4 K at 3.37 to 3.44 Å. S3 and S4 have 2 In at 2.49 to 2.50 Å (104 to 107° apart) and 2 K at 3.25 to 3.30 Å. The shortest In–In distance is 3.94 Å, K–In 3.95 Å and K–K 3.96 Å.", "Formation energy: −0.998 eV per atom, from bcc K (space group Im-3m), tetragonal In (space group I4/mmm) and orthorhombic S₈ (space group Fddd).", "Magnetism: no moments survive from a start with parallel spins.", "Band gap (BEEF-vdW): 2.11 eV, direct, at Γ. The valence bands are as high at a point near k = (0.17, 0.17, −0.17), to within 0.01 eV. Here k is in the reciprocal axes of the conventional cell."]}, "run_times": {"this_calculation": ["The learned potential PET-MAD, first guess at the structure, which DFT may not use (32 atoms): 13 s on 4 vCPUs (AMD EPYC).", "VASP, BEEF-vdW single point, 2 runs (32 atoms): 3.7 min (9 k-points, spin-polarised, light settings) and 5.3 min (24 k-points) on 32 vCPUs (Intel Xeon).", "The learned potential PET-OMat, finite-difference Hessian to precondition DFT's relaxation (32 atoms): 12 s on 4 vCPUs (Intel Xeon).", "VASP, BEEF-vdW relaxation (32 atoms, 9 k-points, 3 steps): 9.1 min on 32 vCPUs (AMD EPYC).", "VASP, BEEF-vdW single point with band energies (32 atoms, 12 k-points, bands at 62 k-points): 31 min on 32 vCPUs (AMD EPYC).", "Together these used 26 vCPU-hours."]}}